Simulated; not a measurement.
{"formula": "Sc6SbAs5", "space_group": "C2/m", "property": "relaxed structure and formation energy", "method": {"name": "r²SCAN", "program": "dft", "known_error": "On compounds other than oxides and halides in our tests, it missed measured formation enthalpies by 0.06 eV per atom and volumes by 1.6% on average. Its competing phases and elements may have used any of our builds. Put on one zero, their energies agreed within 0.13 meV per atom in nine of ten, but about one magnetic run in fifty ended in another state."}, "notes": ["A learned potential took the relaxation's first steps, and DFT finished it. No distortion of lower symmetry was looked for, except any that an order of spins or orbitals brings, so the crystal may be unstable against one.", "The values with spin–orbit coupling rest on a further run, with no atom moved. All the others leave it out.", "The hull is built from a list of measured and predicted phases of these elements, in the same method. Most of those were relaxed by a learned potential and then loosely by DFT, which in a few left the potential's cell as it was.", "In our tests the cohesive energies of 22 transition metals missed by 0.4 eV per atom on average, and a compound carries its elements' errors in proportion.", "The states at the Fermi level are averaged over about 0.1 eV.", "A label such as Sc1 counts that element's sites, in the structure's order.", "Our list of phases has no other structure of this formula, so none was compared."], "values": {"formation_energy_eV_per_atom": -1.494, "energy_above_hull_meV_per_atom": 20, "cohesive_energy_eV_per_atom": 4.92, "band_gap_eV": 0.0, "states_at_fermi_level_per_eV_per_atom": 0.12, "unenhanced_sommerfeld_coefficient_mJ_per_K2_per_mol_of_atoms": 0.28, "density_g_per_cm3": 4.98, "volume_Å3_per_atom": 21.31, "magnetic_order": "none", "formation_energy_with_spin_orbit_eV_per_atom": -1.495, "band_gap_with_spin_orbit_eV": 0.0, "states_at_fermi_level_with_spin_orbit_per_eV_per_atom": 0.12, "dimensions_of_bonding": 3, "is_polar": false, "nearest_neighbours_Å": {"Sc–As": 2.69, "Sc–Sb": 2.86}, "neighbours": {"Sc1": "5 As (1 at 2.69 and 4 at 2.76 Å) and 1 Sb at 2.86 Å", "Sc2": "5 As at 2.70 to 2.79 Å and 1 Sb at 2.87 Å", "Sb": "6 Sc (2 at 2.86 and 4 at 2.87 Å) [octahedron]", "As1": "6 Sc (2 at 2.69 and 4 at 2.78 Å)", "As2": "6 Sc (4 at 2.76 and 2 at 2.77 Å)", "As3": "6 Sc (2 at 2.70, 2 at 2.76 and 2 at 2.79 Å)"}, "shortest_distances_of_other_pairs_Å": {"Sc–Sc": 3.8}, "lowest_mixture_of_other_formulas": [{"formula": "ScAs", "space_group": "Fm-3m", "share_of_atoms": 0.833, "formation_energy_eV_per_atom": -1.593, "structure_is_from": "the Materials Project"}, {"formula": "ScSb", "space_group": "Fm-3m", "share_of_atoms": 0.167, "formation_energy_eV_per_atom": -1.121, "structure_is_from": "the Materials Project"}], "energy_above_that_mixture_meV_per_atom": 20}, "structure": {"cell": {"a": 6.798, "b": 11.766, "c": 6.785, "beta": 109.56}, "sites": [["Sc", "4i", 0.2608, 0, 0.7451], ["Sc", "8j", 0.2414, 0.3271, 0.7433], ["Sb", "2a", 0, 0, 0], ["As", "2d", 0, 0.5, 0.5], ["As", "4g", 0, 0.333, 0], ["As", "4h", 0, 0.1634, 0.5]], "relaxed_in": "r²SCAN", "before_relaxation": {"source": "a calculated one from the Alexandria database", "space_group": "C2/m", "cell": {"a": 6.811, "b": 11.785, "c": 6.801, "beta": 109.52}, "sites": [["Sc", "4i", 0.2616, 0, 0.7456], ["Sc", "8j", 0.241, 0.3269, 0.7427], ["Sb", "2a", 0, 0, 0], ["As", "2d", 0, 0.5, 0.5], ["As", "4g", 0, 0.3328, 0], ["As", "4h", 0, 0.1628, 0.5]]}}, "notes_on_the_results": {"notes": ["Through its 5 As, each Sc shares edges with 8 Sc, and corners with 9 Sc (Sc–As–Sc 94 to 180°). That count leaves out Sb.", "The formation energy is relative to hcp Sc (ferromagnetic in r²SCAN, unlike the real metal; the moments lower that metal by about 40 meV per Sc atom), rhombohedral Sb and black As (not its usual form).", "No lower state came from starting with parallel spins."]}, "run_times": {"relaxation_and_ground_state": ["The learned potential PET-MAD, first guess at the structure, which DFT may not use (12 atoms): 12 s on 4 vCPUs (AMD EPYC).", "r²SCAN single point, 2 runs (12 atoms): 15 s (135 k-points, light settings) and 20 s (36 k-points, spin-polarised) on 4 vCPUs (AMD EPYC).", "r²SCAN single point, 3 runs (12 atoms): from 7 s (135 k-points, spin-polarised, light settings) to 14 s (360 k-points) on 16 vCPUs, summing to 28 s.", "r²SCAN relaxation (12 atoms, 180 k-points, 4 steps): 13 s on 16 vCPUs (AMD EPYC).", "r²SCAN single point with band energies (12 atoms, 192 k-points, bands at 272 k-points): 21 s on 16 vCPUs (AMD EPYC).", "r²SCAN single point with density of states (12 atoms, 80 k-points, 640-point k-mesh for the density of states): 17 s on 16 vCPUs (AMD EPYC).", "r²SCAN+SOC single point with density of states (12 atoms, 80 k-points, 640-point k-mesh for the density of states): 48 s on 16 vCPUs (AMD EPYC).", "Together these used 37 vCPU-minutes."]}}